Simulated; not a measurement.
{"formula": "LiPuS2", "space_group": "R-3m", "property": "magnetic ground state among collinear orders", "method": {"name": "r²SCAN", "program": "dft", "known_error": "On compounds of Ce, Yb and the actinides in our tests, it told rightly whether a magnet has a net moment or is an antiferromagnet in 29 of 41, and gave moments to 30 of 43 that have no magnetic order."}, "notes": ["The moments are spins alone, and a site's is that within a sphere whose radius is about 0.4 of its atom's shortest bond.", "The values with spin–orbit coupling rest on a further run, with no atom moved and the spins started along c. All the others leave it out. A small change in an actinide's spin doesn't show that the coupling matters little.", "A partly filled 5f shell has several states in r²SCAN, and a calculation can end in one that is up to 0.1 eV per atom above the lowest, with another gap and another ranking of the magnetic orders.", "The moments on plutonium are the spins alone, without the orbital moment, which opposes the spin and is usually as large or larger. The real moments on plutonium, and their order, may be quite different, or they may vanish. With five 5f electrons plutonium's real moment is about 1 μB at most, and with six it is zero, so a larger spin here doesn't mean a larger real moment.", "r²SCAN puts the filled 5f levels of plutonium too high and the empty ones too low, so the real gap may be much wider than r²SCAN's."], "caution": "Some of these results are doubtful; see the notes after them.", "structure": {"cell": {"a": 4.024, "c": 18.442}, "sites": [["Li", "3a", 0, 0, 0], ["Pu", "3b", 0, 0, 0.5], ["S", "6c", 0, 0, 0.2508]], "relaxed_in": "r²SCAN", "starting_structure": "a calculated one from the Alexandria database"}, "values": {"magnetic_order": "ferromagnetic", "kind_of_order_is_decided_in_this_method": false, "net_moment_μB_per_formula_unit": 5.0, "magnetisation_T": 0.68, "site_moments_μB": {"Pu": 4.72, "S": -0.06}, "with_spin_orbit": {"sizes_of_spin_moments_μB": {"Pu": 4.54}, "net_spin_moment_μB_per_formula_unit": 4.85}, "without_it_on_the_same_k_points": {"sizes_of_spin_moments_μB": {"Pu": 4.72}, "net_spin_moment_μB_per_formula_unit": 5.0}, "list_of_orders_from_another_structure_or_filling": [{"order": "spins opposed in 2/3 of the Pu–Pu pairs at 4.03 Å, 2/3 at 6.52 Å and 1/3 at 6.98 Å", "energy_meV_per_magnetic_atom": -99}, {"order": "spins opposed in 2/3 of the Pu–Pu pairs at 4.03 Å, 1/3 at 6.52 Å and 1/3 at 6.98 Å", "energy_meV_per_magnetic_atom": -99}, {"order": "spins opposed in 2/3 of the Pu–Pu pairs at 4.03 Å, 1/3 at 6.52 Å and 2/3 at 6.98 Å", "energy_meV_per_magnetic_atom": -92}, {"order": "spins opposed in 2/3 of the Pu–Pu pairs at 4.03 Å, 2/3 at 6.52 Å and 2/3 at 6.98 Å", "energy_meV_per_magnetic_atom": -90}, {"order": "parallel spins", "energy_meV_per_magnetic_atom": 0}]}, "ground_state": {"method": "r²SCAN", "program": "dft", "energy_above_hull_meV_per_atom": 14}, "notes_on_the_results": {"notes": ["Opposed spins lay about as low or lower in the rougher runs, and that order may not have been relaxed in the structure by which parallel spins then gained, so the kind of order isn't decided.", "By their coarse meshes of k-points, the list's energies can be several meV off.", "This is the lowest state found from six collinear starts. The list's distances and energies, per Pu, are from rougher runs with fewer k-points, on the structure to which parallel spins first relaxed. With the two compared states relaxed and with the full k-points, the best other state lies 7.2 meV per Pu higher. The gap depends on the magnetic order: on the k-points of the final runs in r²SCAN, an order with opposed spins at +7.2 meV per Pu has a gap about 0.6 eV wider than the given order's. The list leaves out further states, from +76 up.", "Parallel spins gain 111 meV per Pu by a distortion that changes the crystal's symmetry, to which an opposed order led, and the comparison allows for that. Much of that gain may come from another filling of the f orbitals, and not from the atoms' moves.", "A distortion to a lower symmetry strains the crystal by up to 0.6%, which is averaged out in the structure that is given.", "The list is from before parallel spins gained 111 meV per Pu, so its differences hold much of that gain, and aren't couplings of the spins."]}}